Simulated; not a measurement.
{"formula": "Ba2OSe", "space_group": "Pmn2_1", "property": "point defect", "of": {"defect": "La on Ba's site", "site": ["Ba", "2a", 0, 0.07, 0]}, "method": {"name": "HSE06 supercell at one k-point, with the atoms held where r²SCAN+rVV10 left them after a search in PBEsol, and corrected for its size", "program": "VASP 6.6.1, with our DFT code for the band gap and the permittivities, and pydefect 0.10.1 for the correction"}, "notes": ["Charges from +1 to −1 were calculated, in a supercell of 48 atoms whose images lie 10.7 Å apart. There, at one mean-value k-point, away from Γ, VASP relaxed eleven defect structures with PBEsol, and then, with r²SCAN+rVV10, the best at each charge that the defect held. A relaxation stops, often at its first step in the second functional, once it is predicted to gain under 4 meV more in the first or 8 meV in the second, and that gain is counted. One that runs out of steps may have up to 50 meV left. The size correction (after Kumagai and Oba) uses a static permittivity of 13 to 22 by axis. Of two sites it is on the one that is lowest at a charge of +1, by 0.39 eV in PBEsol. Its other charges were started only there, and on another site its levels may differ.", "Only the nearest neighbours are listed, so longer bonds may be left out.", "The remaining notes are on the crystal's structure and ground state.", "The gap in r²SCAN+rVV10 is typically 20 to 30% too narrow, by our tests."], "caution": "Some of these results are doubtful; see the notes after them.", "structure": {"cell": {"a": 4.107, "b": 8.483, "c": 6.553}, "sites": [["Ba", "2a", 0, 0.07, 0], ["Ba", "2a", 0, 0.6508, 0.0856], ["O", "2a", 0, 0.1251, 0.6207], ["Se", "2a", 0, 0.6479, 0.5933]], "relaxed_in": "r²SCAN+rVV10", "starting_structure": "a calculated one from the Open Quantum Materials Database"}, "values": {"host_band_gap_eV": 2.9, "stable_charges": [1, 0], "transition_levels": [{"charges": "+1/0", "above_valence_band_eV": 2.88, "below_conduction_band_eV": 0.02, "kind": "shallow donor"}]}, "ground_state": {"method": "r²SCAN+rVV10", "program": "our DFT code", "energy_above_hull_meV_per_atom": 104, "magnetic_order": "none"}, "notes_on_the_results": {"notes": ["VASP then ran HSE06 on two of the defect's structures and on the perfect cell, with the atoms held. Those are the states that were stable in r²SCAN or might become so, with any other spin that lay lowest in PBEsol but that neither of the two could hold, and the hybrid hasn't tested any other charge. The valence-band top is the perfect cell's highest level, moved by r²SCAN's step from its k-point to the true top, and the gap of 2.9 eV is HSE06's by our DFT code.", "As the Fermi level rises through the gap, the defect's charge goes from +1 to 0. (+1/0) is shallow: no deeper state of its electron was found, and a hydrogen-like model with a calculated band mass of 0.45 free-electron masses binds it by roughly 0.022 eV. No negative state was found to be stable in the gap.", "Counting from the valence-band top, the study from r²SCAN+rVV10's energies, in the same gap, has (+1/0) shallow, about 0.022 eV from the conduction-band bottom by a hydrogen-like model.", "At a charge of +1, it has 3 O at 2.26 to 2.35 Å and 2 Se at 3.09 Å, where Ba had 3 O at 2.53 to 2.75 Å and 2 Se at 3.21 Å.", "In HSE06 some of the charge is in a band at a charge of 0, so that state is left out.", "Where La has a partly filled d or f shell, its levels are less sure, since its structures and spins come from semilocal functionals, and a hybrid too can misplace such a shell. At a charge of −1 the extra electrons spread widely from each of the search's usual starting structures that settled in PBEsol, whose conduction band lies too low. So four distorted starting structures were relaxed again at a k-point where that band lies 0.37 eV higher. None gave a settled structure with those electrons localised in the gap. A DX centre isn't ruled out.", "These further numbers aren't settled. A state at a charge of 0 isn't counted, since some of the charge is in a band. If it is counted, then by HSE06's own states, at +1 and 0, (+1/0) lies 0.04 eV inside the conduction band. The energy of so spread an electron depends on the cell. At its one k-point, the perfect crystal's lowest empty level lies 0.32 eV above the conduction-band bottom, and the electron gains up to 0.10 eV by exchange with itself.", "A shallow level's depth isn't the hybrid's own, since the model takes its mass and permittivity from the study in r²SCAN. HSE06 often makes so wide a gap too narrow, by a few tenths of an eV or, in the widest, by over 2 eV, so levels may lie further from one edge or both than is given, and one just inside the true gap may be missed.", "The remaining notes are on the crystal's structure and ground state.", "Another structure of this formula, one built by analogy with a form of Ba₂OTe, in space group P4/nmm, lies 75 meV per atom below the crystal."], "on_the_method": {"known_error": "Twenty donors' levels were 0.13 eV from measured ones on average, but the eight deeper than 0.1 eV were 0.3 off and the worst 1.2."}}, "run_times": {"this_property": ["Our DFT code, r²SCAN single point, 2 runs (8 atoms): 15 s (54 k-points) and 27 s (168 k-points) on 4 vCPUs (Intel Xeon).", "Our DFT code, r²SCAN single point with band energies, 3 runs (8 atoms): from 15 s (54 k-points, bands at 4 k-points) to 45 s (54 k-points, bands at 84 k-points) on 4 vCPUs (Intel Xeon), summing to 77 s.", "Our DFT code, HSE06 single point with band energies (8 atoms, 54 k-points, bands at 4 k-points): 80 s on 16 vCPUs (Intel Xeon).", "Our DFT code, r²SCAN DFPT Γ-point phonons, permittivity and Born charges with their ground state (8 atoms, 72 k-points, further k-points of its own for the field's response): 55 s on 16 vCPUs (Intel Xeon).", "pydefect, finite-size charge corrections, 11 runs: 2 to 3 s each on 4 vCPUs, summing to 26 s.", "Its runs, timed or not, include those on the perfect crystal, and the semilocal search for the defect's structures."]}}